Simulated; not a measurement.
{"material": "amorphous Hf₀.₇Al₀.₃O₁.₈₅ on AlGaAs₂", "family": "amorphous insulators on silicon, germanium and other cubic channels", "design": {"channel": "AlGaAs2", "host": "Hf", "guest": "Al", "share": 0.3, "nitrogen": 0}, "what": "one periodic stack of amorphous Hf₀.₇Al₀.₃O₁.₈₅ and AlGaAs₂(001), with two interfaces", "formula": "Al38Ga24Hf33As40O99", "method": "A stack is periodic, with two abrupt interfaces on AlGaAs₂(001), and has no native oxide, interlayer, hydrogen or fixed charge. Both of the channel's faces end in Al and Ga. The insulator has just enough extra anions to take the electrons of the faces' cut bonds. The channel is an unstrained, ordered cell of eight atoms, and not a random alloy. The insulator was melted and quenched between the faces by the learned potential PET-MAD, with every mass set to 25 u, under restraints that keep the channel whole, its back bonds free of anions, the anions apart and the film unpolarised. Then r²SCAN relaxed it for up to about eight steps at one k-point, with the channel's inner planes held, and lined up the two sides by the potentials at their atoms. The insulator's edges are medians over 6 cells of the glass alone, which PET-MAD quenched and r²SCAN relaxed. They are from PBE0 with 1/ε∞ of exact exchange, in one snapshot of PET-MAD's zero-point and 300 K vibrations. The channel's edges are HSE06's at r²SCAN's lattice, with the valence edge raised as spin–orbit coupling raises r²SCAN's. The code is our DFT code, but for the channel's lattice and spin–orbit shift and the glass's ε∞, which are VASP's.", "check_against_measurements": {"summary": "This method failed its check, against internal photoemission from one group on 12 channels and photoemission from seven groups on silicon. Between channels, a change in the insulator's conduction edge over the channel's valence edge was 0.68 eV off (root mean square), where 0.5 was allowed and predicting no change gives 0.70. A change of insulator was 0.69 eV off for electrons, against 0.64, and 0.87 for holes, against 0.92. Without silica, both were about twice as far off as predicting no change. Against internal photoemission, the conduction edges of insulators other than silica lay 0.5 eV too low on silicon, on average, and 0.5 eV too high on germanium. Barriers for holes were 0.7 eV too high on average, and Al₂O₃'s and HfO₂'s on silicon 0.9 to 2.3 eV too high. Nine of the alloy channels weren't compared, SiGe among them. The channel's gap, which the barrier for electrons subtracts, is unchecked, as are the density, the permittivity and the bonds.", "properties": {}}, "caveats": ["The potential feels no long-range field, and it sets where the ions near the interface end up, and so the interface's dipole. Melting eight pairs again in r²SCAN moved their mean barriers by up to 0.7 eV, and the standard errors leave that out.", "A stack has a gap if r²SCAN gives it over 0.3 eV at its one k-point. The others are averaged in, and the mean is unsound if they are the majority.", "By our own rule, a cell is partly crystallised if its cations' strongest Bragg peak is over half a perfect crystal's. Glassy ones have 0.15 to 0.4 of it, and some lie between.", "The hybrid's gaps of these glasses can miss those of real films by about 2 eV either way. Silica's is 9.9 eV against a measured 8.9 (Afanas'ev and Stesmans, 2000)."], "this_stack": {"electron_barrier_ev": 0.915, "hole_barrier_ev": 3.727, "r2scan_gap_at_one_k_point_ev": 1.991}, "mean_of_all_stacks": {"electron_barrier_ev": 1.351, "hole_barrier_ev": 3.29, "percent_with_a_gap": 100.0}, "partly_crystallised": false, "strongest_bragg_peak_of_the_cations": 0.237, "mean_atom_of_the_channel_faces": {"bonds_to_insulator_anions": 2.125, "bonds_to_insulator_cations": 0.062, "bonds_along_the_face": 0.0, "share_with_under_four_bonds": 0.0}, "largest_force_left_ev_angstrom": 0.097, "quench_ps": 14.1, "structure_from_learned_potential": {"lattice_angstrom": [[11.347, 0.0, 0.0], [0.0, 11.347, 0.0], [0.0, 0.0, 30.796]], "sites_fractional": [["Al", 0.9411, 0.9983, 0.4867], ["Ga", 0.2808, 0.2855, 0.4601], ["Al", 0.9942, 0.4824, 0.4652], ["Ga", 0.2584, 0.7897, 0.4465], ["Al", 0.4866, 0.9894, 0.462], ["Ga", 0.7688, 0.2834, 0.4628], ["Al", 0.4703, 0.5035, 0.4659], ["Ga", 0.7703, 0.7575, 0.4621], ["As", 0.1256, 0.3767, 0.4151], ["As", 0.3819, 0.1311, 0.4158], ["As", 0.1076, 0.903, 0.4143], ["As", 0.37, 0.6299, 0.4118], ["As", 0.6212, 0.3914, 0.4195], ["As", 0.8772, 0.1264, 0.423], ["As", 0.6295, 0.8743, 0.4176], ["As", 0.8935, 0.6304, 0.4168], ["Al", 0.0019, 0.2479, 0.3708], ["Ga", 0.2515, 0.0071, 0.3693], ["Al", 0.009, 0.7582, 0.3686], ["Ga", 0.2466, 0.5014, 0.368], ["Al", 0.5066, 0.2557, 0.3706], ["Ga", 0.752, 0.0027, 0.3714], ["Al", 0.5039, 0.7519, 0.3689], ["Ga", 0.7545, 0.5066, 0.3713], ["As", 0.1246, 0.125, 0.3224], ["As", 0.3754, 0.375, 0.3224], ["As", 0.1246, 0.625, 0.3224], ["As", 0.3754, 0.875, 0.3224], ["As", 0.6246, 0.125, 0.3224], ["As", 0.8754, 0.375, 0.3224], ["As", 0.6246, 0.625, 0.3224], ["As", 0.8754, 0.875, 0.3224], ["Al", 0.0, 0.0, 0.2763], ["Ga", 0.25, 0.25, 0.2763], ["Al", 0.0, 0.5, 0.2763], ["Ga", 0.25, 0.75, 0.2763], ["Al", 0.5, 0.0, 0.2763], ["Ga", 0.75, 0.25, 0.2763], ["Al", 0.5, 0.5, 0.2763], ["Ga", 0.75, 0.75, 0.2763], ["As", 0.1246, 0.375, 0.2303], ["As", 0.3754, 0.125, 0.2303], ["As", 0.1246, 0.875, 0.2303], ["As", 0.3754, 0.625, 0.2303], ["As", 0.6246, 0.375, 0.2303], ["As", 0.8754, 0.125, 0.2303], ["As", 0.6246, 0.875, 0.2303], ["As", 0.8754, 0.625, 0.2303], ["Al", 0.0, 0.25, 0.1842], ["Ga", 0.25, 0.0, 0.1842], ["Al", 0.0, 0.75, 0.1842], ["Ga", 0.25, 0.5, 0.1842], ["Al", 0.5, 0.25, 0.1842], ["Ga", 0.75, 0.0, 0.1842], ["Al", 0.5, 0.75, 0.1842], ["Ga", 0.75, 0.5, 0.1842], ["As", 0.1246, 0.125, 0.1382], ["As", 0.3754, 0.375, 0.1382], ["As", 0.1246, 0.625, 0.1382], ["As", 0.3754, 0.875, 0.1382], ["As", 0.6246, 0.125, 0.1382], ["As", 0.8754, 0.375, 0.1382], ["As", 0.6246, 0.625, 0.1382], ["As", 0.8754, 0.875, 0.1382], ["Al", 0.0029, 0.0011, 0.0906], ["Ga", 0.2478, 0.2509, 0.0891], ["Al", 0.0073, 0.4946, 0.0941], ["Ga", 0.2546, 0.7481, 0.0927], ["Al", 0.5015, 0.9962, 0.0904], ["Ga", 0.7578, 0.2415, 0.094], ["Al", 0.5019, 0.4973, 0.0924], ["Ga", 0.7453, 0.7548, 0.0911], ["As", 0.1213, 0.3787, 0.0415], ["As", 0.3802, 0.125, 0.0425], ["As", 0.1248, 0.8661, 0.0496], ["As", 0.3832, 0.623, 0.046], ["As", 0.6291, 0.3639, 0.0512], ["As", 0.8821, 0.1346, 0.043], ["As", 0.6154, 0.8682, 0.0401], ["As", 0.8891, 0.6298, 0.0538], ["Al", 0.9738, 0.2861, 0.9911], ["Ga", 0.2703, 0.9693, 0.0045], ["Al", 0.0119, 0.7137, 0.9959], ["Ga", 0.2403, 0.5237, 0.0001], ["Al", 0.5304, 0.2354, 0.0003], ["Ga", 0.7399, 0.0141, 0.0032], ["Al", 0.4711, 0.7507, 0.9899], ["Ga", 0.7651, 0.4944, 0.0163], ["Hf", 0.0715, 0.3502, 0.8578], ["O", 0.6374, 0.4957, 0.5663], ["O", 0.5104, 0.6937, 0.9369], ["O", 0.0508, 0.1718, 0.7407], ["O", 0.9223, 0.648, 0.6625], ["Hf", 0.0658, 0.5705, 0.571], ["O", 0.8302, 0.0929, 0.8149], ["O", 0.0335, 0.2117, 0.9471], ["Al", 0.7159, 0.7624, 0.7733], ["O", 0.8909, 0.3691, 0.8199], ["Al", 0.7736, 0.6921, 0.6465], ["O", 0.7235, 0.7605, 0.9101], ["Hf", 0.5966, 0.1459, 0.9131], ["O", 0.436, 0.5457, 0.7938], ["O", 0.0, 0.7438, 0.5605], ["O", 0.211, 0.2731, 0.8939], ["O", 0.4857, 0.9325, 0.7182], ["O", 0.1505, 0.6532, 0.9765], ["O", 0.0825, 0.4825, 0.6319], ["O", 0.5415, 0.3255, 0.6423], ["Hf", 0.7889, 0.4299, 0.5469], ["Hf", 0.3686, 0.3612, 0.9069], ["Al", 0.219, 0.4707, 0.6681], ["Hf", 0.8135, 0.5338, 0.8393], ["O", 0.1421, 0.8501, 0.6299], ["O", 0.2186, 0.6452, 0.6767], ["O", 0.2138, 0.9913, 0.9447], ["O", 0.3956, 0.8683, 0.4755], ["O", 0.0771, 0.7275, 0.7331], ["O", 0.6898, 0.8109, 0.6718], ["O", 0.4909, 0.2901, 0.9492], ["O", 0.5778, 0.7116, 0.7519], ["O", 0.346, 0.7669, 0.7569], ["O", 0.0015, 0.9941, 0.8944], ["O", 0.2863, 0.2345, 0.7748], ["Hf", 0.0535, 0.1982, 0.653], ["O", 0.3446, 0.8339, 0.976], ["O", 0.346, 0.4877, 0.6338], ["Hf", 0.1197, 0.6287, 0.8526], ["O", 0.536, 0.0531, 0.5101], ["Hf", 0.4066, 0.7489, 0.5255], ["O", 0.5922, 0.988, 0.8879], ["O", 0.6457, 0.082, 0.6726], ["O", 0.8932, 0.1102, 0.6353], ["O", 0.0476, 0.1757, 0.8463], ["O", 0.262, 0.0729, 0.8426], ["Al", 0.4275, 0.6614, 0.8892], ["O", 0.7134, 0.229, 0.879], ["O", 0.3796, 0.8244, 0.6596], ["O", 0.0684, 0.5082, 0.5136], ["O", 0.4948, 0.6196, 0.6689], ["Hf", 0.9645, 0.344, 0.7509], ["O", 0.4548, 0.1639, 0.7011], ["O", 0.667, 0.5811, 0.9838], ["O", 0.8635, 0.4158, 0.4851], ["O", 0.8862, 0.4119, 0.9745], ["O", 0.8342, 0.8857, 0.8587], ["Hf", 0.4122, 0.1622, 0.821], ["O", 0.2116, 0.4694, 0.8565], ["O", 0.5147, 0.6173, 0.5023], ["O", 0.7469, 0.9698, 0.5815], ["O", 0.1062, 0.3679, 0.7936], ["Hf", 0.5654, 0.9949, 0.5668], ["O", 0.2493, 0.4909, 0.7293], ["O", 0.3791, 0.3943, 0.483], ["O", 0.0757, 0.2337, 0.5936], ["Hf", 0.8986, 0.469, 0.6476], ["O", 0.8445, 0.8811, 0.4976], ["Hf", 0.5451, 0.4883, 0.6268], ["Al", 0.3659, 0.924, 0.755], ["Al", 0.9546, 0.6512, 0.7565], ["O", 0.2002, 0.0836, 0.6641], ["O", 0.9238, 0.1085, 0.5309], ["Al", 0.2199, 0.6562, 0.7358], ["O", 0.4743, 0.6403, 0.5834], ["O", 0.7424, 0.2654, 0.5245], ["O", 0.4923, 0.7416, 0.8445], ["Hf", 0.8009, 0.1643, 0.5766], ["Hf", 0.1058, 0.1285, 0.5427], ["O", 0.8298, 0.3308, 0.6007], ["Hf", 0.2968, 0.9626, 0.6286], ["Hf", 0.1879, 0.8006, 0.9368], ["O", 0.2766, 0.6943, 0.8907], ["O", 0.6292, 0.1266, 0.9786], ["O", 0.9659, 0.6192, 0.8145], ["O", 0.661, 0.8951, 0.7949], ["Hf", 0.6551, 0.8514, 0.8575], ["O", 0.7245, 0.5367, 0.6529], ["O", 0.0177, 0.9809, 0.7967], ["O", 0.6673, 0.4283, 0.821], ["O", 0.564, 0.8236, 0.5441], ["Hf", 0.1275, 0.1115, 0.9087], ["Al", 0.5441, 0.1707, 0.6428], ["O", 0.8945, 0.5348, 0.5839], ["O", 0.9559, 0.9535, 0.6983], ["Hf", 0.3376, 0.6705, 0.6262], ["Al", 0.6175, 0.6544, 0.5503], ["Hf", 0.1504, 0.1011, 0.7954], ["O", 0.9115, 0.664, 0.9528], ["O", 0.9541, 0.3246, 0.6827], ["Al", 0.9268, 0.0031, 0.8449], ["O", 0.1967, 0.2124, 0.5028], ["O", 0.7229, 0.6737, 0.8214], ["Al", 0.8958, 0.5209, 0.9334], ["Al", 0.6631, 0.635, 0.9329], ["O", 0.2294, 0.7505, 0.5059], ["O", 0.3386, 0.843, 0.5772], ["O", 0.032, 0.8453, 0.9649], ["O", 0.448, 0.0535, 0.6165], ["Hf", 0.8929, 0.8407, 0.9208], ["O", 0.4458, 0.1856, 0.8829], ["O", 0.2123, 0.66, 0.5806], ["O", 0.2043, 0.0159, 0.5763], ["O", 0.3023, 0.4557, 0.9517], ["O", 0.5874, 0.1896, 0.7898], ["Hf", 0.5893, 0.0627, 0.7391], ["O", 0.9908, 0.4957, 0.8874], ["O", 0.4511, 0.0128, 0.7897], ["O", 0.6311, 0.1536, 0.5918], ["O", 0.8081, 0.9527, 0.9556], ["O", 0.8412, 0.7453, 0.744], ["O", 0.0648, 0.7636, 0.8878], ["O", 0.4749, 0.5103, 0.883], ["O", 0.7612, 0.5316, 0.9021], ["Hf", 0.9042, 0.062, 0.7529], ["Hf", 0.2752, 0.4431, 0.7915], ["O", 0.9331, 0.5076, 0.7354], ["Hf", 0.0232, 0.798, 0.6726], ["O", 0.7509, 0.6812, 0.5168], ["Al", 0.519, 0.4606, 0.8304], ["Hf", 0.7422, 0.2508, 0.816], ["Hf", 0.1542, 0.84, 0.5557], ["O", 0.756, 0.998, 0.7293], ["O", 0.0736, 0.9566, 0.5145], ["Hf", 0.5308, 0.7737, 0.6926], ["Hf", 0.2864, 0.1805, 0.7104], ["Al", 0.461, 0.6968, 0.7897], ["O", 0.7158, 0.711, 0.5939], ["O", 0.2052, 0.619, 0.795], ["O", 0.4087, 0.3494, 0.8293], ["O", 0.1983, 0.3088, 0.6794], ["O", 0.8821, 0.8397, 0.6293], ["O", 0.8258, 0.2331, 0.7529], ["Hf", 0.8304, 0.8101, 0.5602], ["O", 0.2455, 0.0167, 0.746], ["Hf", 0.7952, 0.9752, 0.6618]]}, "structure_after_r2scan": {"lattice_angstrom": [[11.347, 0.0, 0.0], [0.0, 11.347, 0.0], [0.0, 0.0, 30.796]], "sites_fractional": [["Al", 0.9354, 0.9909, 0.4841], ["Ga", 0.275, 0.2796, 0.4585], ["Al", 0.9873, 0.4789, 0.4637], ["Ga", 0.2531, 0.7856, 0.4449], ["Al", 0.4826, 0.9836, 0.4594], ["Ga", 0.7634, 0.2782, 0.4608], ["Al", 0.4647, 0.498, 0.4636], ["Ga", 0.763, 0.753, 0.4599], ["As", 0.1214, 0.3742, 0.4144], ["As", 0.3776, 0.1276, 0.4148], ["As", 0.104, 0.9014, 0.414], ["As", 0.3651, 0.6273, 0.4108], ["As", 0.6183, 0.3885, 0.4186], ["As", 0.8729, 0.124, 0.422], ["As", 0.6265, 0.8711, 0.4159], ["As", 0.8892, 0.6282, 0.4162], ["Al", 0.9992, 0.2456, 0.3702], ["Ga", 0.249, 0.0043, 0.3686], ["Al", 0.0066, 0.7561, 0.3682], ["Ga", 0.2433, 0.4978, 0.3672], ["Al", 0.5036, 0.2528, 0.37], ["Ga", 0.7504, 0.0009, 0.3702], ["Al", 0.5005, 0.7489, 0.3682], ["Ga", 0.7524, 0.5042, 0.3706], ["As", 0.1246, 0.125, 0.3224], ["As", 0.3754, 0.375, 0.3224], ["As", 0.1246, 0.625, 0.3224], ["As", 0.3754, 0.875, 0.3224], ["As", 0.6246, 0.125, 0.3224], ["As", 0.8754, 0.375, 0.3224], ["As", 0.6246, 0.625, 0.3224], ["As", 0.8754, 0.875, 0.3224], ["Al", 0.0, 0.0, 0.2763], ["Ga", 0.25, 0.25, 0.2763], ["Al", 0.0, 0.5, 0.2763], ["Ga", 0.25, 0.75, 0.2763], ["Al", 0.5, 0.0, 0.2763], ["Ga", 0.75, 0.25, 0.2763], ["Al", 0.5, 0.5, 0.2763], ["Ga", 0.75, 0.75, 0.2763], ["As", 0.1246, 0.375, 0.2303], ["As", 0.3754, 0.125, 0.2303], ["As", 0.1246, 0.875, 0.2303], ["As", 0.3754, 0.625, 0.2303], ["As", 0.6246, 0.375, 0.2303], ["As", 0.8754, 0.125, 0.2303], ["As", 0.6246, 0.875, 0.2303], ["As", 0.8754, 0.625, 0.2303], ["Al", 0.0, 0.25, 0.1842], ["Ga", 0.25, 0.0, 0.1842], ["Al", 0.0, 0.75, 0.1842], ["Ga", 0.25, 0.5, 0.1842], ["Al", 0.5, 0.25, 0.1842], ["Ga", 0.75, 0.0, 0.1842], ["Al", 0.5, 0.75, 0.1842], ["Ga", 0.75, 0.5, 0.1842], ["As", 0.1246, 0.125, 0.1382], ["As", 0.3754, 0.375, 0.1382], ["As", 0.1246, 0.625, 0.1382], ["As", 0.3754, 0.875, 0.1382], ["As", 0.6246, 0.125, 0.1382], ["As", 0.8754, 0.375, 0.1382], ["As", 0.6246, 0.625, 0.1382], ["As", 0.8754, 0.875, 0.1382], ["Al", 0.0022, 0.001, 0.0902], ["Ga", 0.2473, 0.2498, 0.0893], ["Al", 0.0067, 0.4943, 0.0936], ["Ga", 0.2534, 0.748, 0.0927], ["Al", 0.5004, 0.9955, 0.0898], ["Ga", 0.757, 0.2417, 0.0938], ["Al", 0.5011, 0.4974, 0.0919], ["Ga", 0.7445, 0.7543, 0.0911], ["As", 0.1177, 0.374, 0.0405], ["As", 0.3747, 0.1207, 0.0412], ["As", 0.1204, 0.8619, 0.0482], ["As", 0.3788, 0.6208, 0.0447], ["As", 0.6245, 0.3601, 0.0502], ["As", 0.8794, 0.1324, 0.0416], ["As", 0.6121, 0.8645, 0.039], ["As", 0.8861, 0.628, 0.0529], ["Al", 0.9689, 0.2832, 0.9899], ["Ga", 0.2645, 0.9643, 0.0023], ["Al", 0.0076, 0.7101, 0.9945], ["Ga", 0.2351, 0.5197, 0.9994], ["Al", 0.5256, 0.2297, 0.9997], ["Ga", 0.7362, 0.0109, 0.0022], ["Al", 0.466, 0.7458, 0.9885], ["Ga", 0.7607, 0.4914, 0.0163], ["Hf", 0.0636, 0.3434, 0.8571], ["O", 0.6286, 0.4869, 0.5635], ["O", 0.5036, 0.6856, 0.9353], ["O", 0.0395, 0.1638, 0.7394], ["O", 0.912, 0.641, 0.6593], ["Hf", 0.0547, 0.5627, 0.5696], ["O", 0.8214, 0.0867, 0.8136], ["O", 0.0251, 0.214, 0.9436], ["Al", 0.705, 0.7515, 0.7728], ["O", 0.88, 0.3607, 0.8178], ["Al", 0.7626, 0.6845, 0.6442], ["O", 0.7167, 0.7541, 0.9088], ["Hf", 0.5877, 0.1392, 0.9123], ["O", 0.4254, 0.5398, 0.7914], ["O", 0.9896, 0.7353, 0.5584], ["O", 0.2057, 0.2664, 0.8909], ["O", 0.4773, 0.9271, 0.7153], ["O", 0.1459, 0.649, 0.9747], ["O", 0.0715, 0.4745, 0.6308], ["O", 0.5316, 0.3182, 0.6385], ["Hf", 0.7802, 0.4205, 0.5448], ["Hf", 0.3617, 0.3547, 0.9064], ["Al", 0.2082, 0.4633, 0.6661], ["Hf", 0.8035, 0.5242, 0.8389], ["O", 0.1311, 0.8453, 0.628], ["O", 0.209, 0.6395, 0.6744], ["O", 0.207, 0.9875, 0.9423], ["O", 0.3898, 0.8642, 0.4735], ["O", 0.0642, 0.7176, 0.7306], ["O", 0.677, 0.8034, 0.6692], ["O", 0.4827, 0.2818, 0.9483], ["O", 0.5676, 0.7026, 0.7506], ["O", 0.3386, 0.7605, 0.7539], ["O", 0.9931, 0.9903, 0.8927], ["O", 0.2753, 0.2259, 0.7724], ["Hf", 0.0425, 0.1876, 0.6512], ["O", 0.3404, 0.8297, 0.9733], ["O", 0.335, 0.4804, 0.6314], ["Hf", 0.1089, 0.6238, 0.8507], ["O", 0.5327, 0.0481, 0.5072], ["Hf", 0.3998, 0.7432, 0.523], ["O", 0.5813, 0.9824, 0.8862], ["O", 0.6356, 0.0761, 0.6691], ["O", 0.883, 0.1004, 0.6336], ["O", 0.0404, 0.1693, 0.8441], ["O", 0.2544, 0.0654, 0.8401], ["Al", 0.4191, 0.6537, 0.888], ["O", 0.7043, 0.2188, 0.8772], ["O", 0.3714, 0.8173, 0.6573], ["O", 0.0615, 0.5021, 0.5122], ["O", 0.4857, 0.6131, 0.666], ["Hf", 0.9539, 0.3354, 0.7492], ["O", 0.4439, 0.1596, 0.6978], ["O", 0.6634, 0.58, 0.9838], ["O", 0.8568, 0.4107, 0.4832], ["O", 0.8797, 0.4083, 0.9737], ["O", 0.8258, 0.8801, 0.8573], ["Hf", 0.4033, 0.1564, 0.8191], ["O", 0.2007, 0.4642, 0.8539], ["O", 0.5078, 0.6119, 0.5001], ["O", 0.74, 0.9629, 0.5772], ["O", 0.0953, 0.3604, 0.7921], ["Hf", 0.5593, 0.99, 0.5637], ["O", 0.2373, 0.4846, 0.7273], ["O", 0.3739, 0.3886, 0.4807], ["O", 0.0652, 0.2216, 0.5919], ["Hf", 0.8883, 0.4602, 0.6463], ["O", 0.8377, 0.8745, 0.495], ["Hf", 0.5345, 0.4816, 0.6239], ["Al", 0.3575, 0.9182, 0.7522], ["Al", 0.9424, 0.6411, 0.7543], ["O", 0.1917, 0.0769, 0.6614], ["O", 0.9185, 0.1023, 0.5279], ["Al", 0.2081, 0.6489, 0.7337], ["O", 0.4656, 0.6318, 0.581], ["O", 0.736, 0.2564, 0.5221], ["O", 0.4828, 0.7338, 0.8431], ["Hf", 0.7961, 0.1557, 0.574], ["Hf", 0.1005, 0.1189, 0.5404], ["O", 0.823, 0.3218, 0.5984], ["Hf", 0.2892, 0.9556, 0.6261], ["Hf", 0.1831, 0.7947, 0.9352], ["O", 0.2686, 0.6874, 0.889], ["O", 0.6247, 0.1226, 0.9772], ["O", 0.9557, 0.6091, 0.812], ["O", 0.6521, 0.8838, 0.7942], ["Hf", 0.6472, 0.8452, 0.8568], ["O", 0.7139, 0.529, 0.6506], ["O", 0.0073, 0.9733, 0.7951], ["O", 0.6567, 0.4203, 0.8201], ["O", 0.5551, 0.8179, 0.5424], ["Hf", 0.1186, 0.1067, 0.9074], ["Al", 0.5357, 0.1639, 0.6382], ["O", 0.884, 0.5256, 0.582], ["O", 0.9436, 0.9448, 0.6969], ["Hf", 0.328, 0.6638, 0.6239], ["Al", 0.6091, 0.6457, 0.5482], ["Hf", 0.1411, 0.0923, 0.7935], ["O", 0.9072, 0.6593, 0.9511], ["O", 0.9433, 0.3143, 0.6807], ["Al", 0.9181, 0.997, 0.8435], ["O", 0.1888, 0.2037, 0.5004], ["O", 0.714, 0.663, 0.8206], ["Al", 0.8884, 0.5162, 0.9325], ["Al", 0.6573, 0.63, 0.9327], ["O", 0.2226, 0.7448, 0.504], ["O", 0.3286, 0.8302, 0.5762], ["O", 0.0271, 0.8402, 0.9625], ["O", 0.4395, 0.0467, 0.6129], ["Hf", 0.8864, 0.8358, 0.9196], ["O", 0.4406, 0.1828, 0.8803], ["O", 0.2004, 0.6522, 0.5791], ["O", 0.2019, 0.0066, 0.5728], ["O", 0.2938, 0.4494, 0.9503], ["O", 0.5776, 0.1858, 0.7866], ["Hf", 0.5763, 0.0616, 0.7354], ["O", 0.9802, 0.4896, 0.8855], ["O", 0.4422, 0.0094, 0.786], ["O", 0.6249, 0.1475, 0.5885], ["O", 0.8018, 0.949, 0.9537], ["O", 0.8273, 0.7332, 0.7419], ["O", 0.0581, 0.7603, 0.885], ["O", 0.4626, 0.5018, 0.8805], ["O", 0.7529, 0.5257, 0.9016], ["Hf", 0.8917, 0.0544, 0.7517], ["Hf", 0.2638, 0.4375, 0.7896], ["O", 0.9223, 0.4981, 0.7319], ["Hf", 0.0119, 0.7907, 0.6702], ["O", 0.7412, 0.6761, 0.5143], ["Al", 0.508, 0.4535, 0.8279], ["Hf", 0.7313, 0.2437, 0.8144], ["Hf", 0.1456, 0.8307, 0.5539], ["O", 0.7423, 0.9941, 0.7274], ["O", 0.0652, 0.9476, 0.5131], ["Hf", 0.5198, 0.765, 0.6917], ["Hf", 0.2761, 0.1741, 0.7082], ["Al", 0.4505, 0.6907, 0.7884], ["O", 0.7065, 0.7029, 0.5914], ["O", 0.1946, 0.6141, 0.7926], ["O", 0.3985, 0.3428, 0.8249], ["O", 0.1875, 0.3017, 0.6774], ["O", 0.8702, 0.8327, 0.6273], ["O", 0.8143, 0.2255, 0.7509], ["Hf", 0.8207, 0.8021, 0.5575], ["O", 0.2355, 0.0085, 0.7433], ["Hf", 0.7838, 0.967, 0.6606]]}, "definitions": "The barrier for holes is the channel's valence edge less the insulator's, and that for electrons is the insulator's conduction edge less the channel's. By our own rule, the glass's valence edge passes over one filled level for every 20 anions, which in oxides usually puts it 0.2 to 0.7 eV under the highest, and with nitrogen can put it further. Its conduction edge passes over up to as many empty levels that are spread over fewer than ten atoms.", "run_times": ["r²SCAN and HSE06 on the channel's crystal in our DFT code (8 atoms): 41 s on 16 vCPUs (AMD EPYC).", "melt, quench and vibrations of the glass with PET-MAD, 6 runs (114 atoms): 2,317 to 2,909 s each on 4 vCPUs (AMD EPYC).", "r²SCAN relaxation of the glass in our DFT code, 6 runs (114 atoms): 196 to 564 s each on 16 vCPUs (AMD EPYC, Intel Xeon).", "levels of the glass in our DFT code, once with HSE06 and twice with dielectric-dependent PBE0, 6 runs (114 atoms): 466 to 752 s each on 16 vCPUs (AMD EPYC).", "melt and quench of the insulator on the channel with PET-MAD, 10 runs (234 atoms): 655 to 1,083 s each on 16 vCPUs (AMD EPYC, Intel Xeon).", "r²SCAN relaxation of the stack in our DFT code, 10 runs (234 atoms): 246 to 493 s each on 16 vCPUs (AMD EPYC, Intel Xeon)."]}